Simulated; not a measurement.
{"formula": "In2SiTe", "space_group": "I-42d", "property": "lattice thermal conductivity", "of": {"temperature_K": 300}, "method": {"name": "the phonons' Boltzmann equation with three-phonon, four-phonon and isotope scattering, and wave-like tunnelling between branches, on forces from r²SCAN+rVV10", "program": "The DFT code, phono3py 4.13 and FourPhonon 1.3, with our own scripts for the force constants", "known_error": "In our test of r²SCAN near 300 K on 44 crystals that are bonded in three dimensions, it lay typically 13% above single crystals' measured values and 50% above polycrystals', and one in ten was off by a factor of 2."}, "notes": ["The crystal is taken as perfectly ordered, and any mixing of its elements on one kind of site, as in a solid solution, would usually lower the conductivity, and greatly if their masses differ widely.", "The conductivity is a mean over directions, for the perfect lattice as it is at 0 K, whether or not that survives to this temperature.", "The force constants were fitted to the forces in 140 randomly displaced supercells, with Born charges found by perturbation theory with r²SCAN.", "The strongest bonds set the cubic forces' share, which says little of a loosely held atom.", "The carriers' medians are weighted by the heat that each mode carries, and that of the free path needn't be the product of the other two. These medians follow whichever modes still carry the heat, so more scattering can raise them.", "Branches are counted from the lowest at each wavevector.", "The phonons' mesh has 1,210 wavevectors, and a listed mode's share of the heat is that of all its equivalent wavevectors together. The modes nearest Γ also stand for the longer waves that the mesh misses, so their shares, and those of the lowest frequencies, depend on the mesh. The four-phonon rates are sampled at random, so the lifetime and share of a mode that is scattered mostly that way can be far off.", "Tunnelling between branches is in the conductivity, and is left out of the shares of the heat and of the medians.", "The grains' walls are taken to scatter every phonon. The values by axis within one grain have the bulk crystal's tunnelling.", "Wavevectors q are in the reciprocal axes of the conventional cell.", "The values leave out spin–orbit coupling.", "The remaining notes are on the crystal's structure and ground state.", "Without spin–orbit coupling, a narrow gap in r²SCAN+rVV10 of a compound of Sb, Te, Hg or Tl can be too wide as well as too narrow.", "With spin–orbit coupling a gap in r²SCAN+rVV10 is usually too narrow, so it needn't be nearer the real one than the gap without."], "values": {"conductivity_W_per_m_K": 6.1, "conductivity_by_axis_W_per_m_K": {"a": 6.5, "b": 6.5, "c": 5.4}, "isotopically_pure_conductivity_W_per_m_K": 6.2, "conductivity_in_100_nm_grains_W_per_m_K": 3.1, "conductivity_by_axis_within_one_100_nm_grain_W_per_m_K": {"a": 3.3, "b": 3.3, "c": 2.5}, "frequency_below_which_heat_is_carried_in_100_nm_grains_cm-1": {"50%": 44, "90%": 100}, "percent_of_heat_by_the_lowest_three_branches_in_100_nm_grains": 52, "lattice_thermal_diffusivity_mm2_per_s": 5.0, "isochoric_heat_capacity_MJ_per_m3_K": 1.23, "heat_carriers": {"median_free_path_nm": 100, "median_speed_km_per_s": 1.7, "median_lifetime_ps": 55, "percent_of_heat_capacity_that_carries_half_the_heat": 1.2}, "frequency_below_which_heat_is_carried_cm-1": {"50%": 34, "90%": 73}, "percent_of_heat_by_frequency_cm-1": {"0 to 20": 26, "20 to 40": 38, "40 to 60": 21, "60 to 80": 6, "80 to 100": 4, "100 to 120": 3, "over 120": 2}, "percent_of_heat_by_branch": {"1": 27, "2": 20, "3": 24, "4": 5, "5": 5, "6": 4, "7 to 24": 15}, "modes_that_carry_the_most_heat": [{"branch": 3, "at": "q = (1/11, 0, 0)", "equivalent_wavevectors": 4, "frequency_cm-1": 17, "speed_km_per_s": 3.6, "lifetime_ps": 250, "percent_of_heat": 5.1}, {"branch": 1, "at": "q = (1/11, 0, 1/5)", "equivalent_wavevectors": 8, "frequency_cm-1": 12, "speed_km_per_s": 1.6, "lifetime_ps": 430, "percent_of_heat": 3.4}, {"branch": 3, "at": "q = (1/11, 0, 1/5)", "equivalent_wavevectors": 8, "frequency_cm-1": 28, "speed_km_per_s": 3.7, "lifetime_ps": 79, "percent_of_heat": 3.2}, {"branch": 3, "at": "q = (0, 0, 1/5)", "equivalent_wavevectors": 2, "frequency_cm-1": 19, "speed_km_per_s": 3.6, "lifetime_ps": 240, "percent_of_heat": 2.8}, {"branch": 3, "at": "q = (1/11, 1/11, 0)", "equivalent_wavevectors": 4, "frequency_cm-1": 27, "speed_km_per_s": 3.8, "lifetime_ps": 130, "percent_of_heat": 2.6}, {"branch": 2, "at": "q = (1/11, 0, 0)", "equivalent_wavevectors": 4, "frequency_cm-1": 11, "speed_km_per_s": 2.2, "lifetime_ps": 260, "percent_of_heat": 2.1}, {"branch": 1, "at": "q = (1/11, 0, 0)", "equivalent_wavevectors": 4, "frequency_cm-1": 11, "speed_km_per_s": 2.3, "lifetime_ps": 230, "percent_of_heat": 1.9}, {"branch": 3, "at": "q = (1/11, 1/11, 1/5)", "equivalent_wavevectors": 8, "frequency_cm-1": 35, "speed_km_per_s": 3.7, "lifetime_ps": 49, "percent_of_heat": 1.7}], "heat_capacity_weighted_anharmonic_linewidth_percent_of_frequency": 0.76, "cubic_forces_at_classical_thermal_displacements_percent_of_harmonic": 19, "four_phonon_percent_of_heat_carrying_phonons_scattering": 20, "tunnelling_percent_of_conductivity": 1}, "structure": {"cell": {"a": 6.312, "c": 12.643}, "sites": [["In", "8d", 0.2011, 0.25, 0.125], ["Si", "4a", 0, 0, 0], ["Te", "4b", 0, 0, 0.5]], "relaxed_in": "r²SCAN+rVV10", "starting_structure": "a calculated one from the Alexandria database"}, "ground_state": {"method": "r²SCAN+rVV10", "program": "dft", "energy_above_hull_meV_per_atom": 81, "magnetic_order": "none"}, "notes_on_the_results": {"notes": ["The conductivity would be 29% higher without four-phonon scattering, and 1% lower in the relaxation-time approximation.", "Our own correction for the longest sound waves, which phono3py's mesh samples poorly, gives 12% of the conductivity.", "By the fitted force constants, the lowest optical mode at Γ is 41 cm⁻¹, moving the atoms mostly perpendicular to c, with 70% of its kinetic energy on In and 28% on Te; and the lowest mode of the waves that double the cell, at q = (1/2, 1/2, 0), is 32 cm⁻¹, moving the atoms mostly perpendicular to c, with 64% of its kinetic energy on In and 31% on Te. Under 40 cm⁻¹ the fit can be off by tens of cm⁻¹, and can hide a weak instability.", "A separate calculation of its harmonic spectrum, by frozen waves, found no imaginary mode at its own wavevectors."]}, "run_times": {"this_property": ["Drawing of randomly displaced supercells: 1 s on 4 vCPUs (AMD EPYC).", "r²SCAN+rVV10 single point, 128 runs: from 9 s (24 atoms, 12 k-points) to 33 s (40 atoms, 6 k-points) on 16 vCPUs, summing to 31 min.", "r²SCAN+rVV10 single point, 16 runs (24 atoms, 9 k-points): 19 to 24 s each on 4 vCPUs (AMD EPYC), summing to 5.7 min.", "r²SCAN DFPT permittivity and Born charges with their ground state (8 atoms, 5×5×5 k-mesh, 7×7×7 k-mesh for the density and further k-points of its own for the field's response): 91 s on 16 vCPUs (AMD EPYC).", "phono3py and FourPhonon, phonon Boltzmann transport with three-phonon scattering and randomly sampled four-phonon processes, after a fit of force constants to given forces (8 atoms, 1,210 three-phonon q-points): 2.6 min on 16 vCPUs (AMD EPYC).", "Together these used 9.8 vCPU-hours."]}}